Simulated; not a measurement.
{"what": "The passage of one Pt atom through graphene with a divacancy whose 4 rim atoms are replaced by N and O in turn.", "series": ["Metals through graphene with a divacancy whose 4 rim atoms are replaced by N and O in turn (the metal changes)", "Pt through openings in graphene (the opening changes)"], "method": "Plane-wave PAW DFT in our DFT code, with a smooth cutoff about 570 eV, Gaussian smearing of 0.05 eV, a dipole correction and a search for lower electronic states at each minimum and top. Structures, and every value that names no other method, are from r²SCAN+rVV10 on a shifted 2×2 k-mesh, at its own lattice constant. The values of HSE06+rVV10, rev-vdW-DF2, RPBE are single points at those structures, and not their own minima or saddles. HSE06's rVV10 has our DFT code's own fitted damping. RPBE has no dispersion. Each value under energies includes the change that r²SCAN+rVV10 gave on a shifted 4×4 k-mesh. The periodic cell is neutral, with one guest, and the sheet free-standing, with no substrate, metal film or field. Energies are static, with no zero-point or thermal terms, and with collinear spin and no spin–orbit coupling.", "search": "The learned potential PET-MAD-S 1.6 proposed the structures: it dropped the atom on up to ten spots of each face (or of one, where they're alike) and put it at 16 random places in the sheet, all within 2.5 Å of the defect's middle. The minima and tops given here were then relaxed in r²SCAN+rVV10, with every atom free and the cell fixed, the tops by a climbing elastic band. The atom was also dropped into the widest channel in r²SCAN+rVV10 itself. The path is the lowest over all those hops, which may be joined through copies by symmetry. Hops that looked far lower than the highest weren't climbed. No path was tried on which the atom stays behind in place of one of the sheet's, so a lower route may exist.", "lab_check": "The barriers are unchecked, as we found no measured one for a metal's passage through a known opening. Against related measurements, mostly on supported sheets or bulk crystals, r²SCAN+rVV10 missed two of our marks. Taking a top under the free atom's energy plus 0.3 eV as passable, it gave 4 of 5 reported outcomes (3 of them inferred with DFT's help), but not the only one that was blocked, Au at bilayer silica. For K on graphene it gave a binding 46% (0.46 eV) stronger, and a height just over 7% lower, than those on graphite, against marks of 25% and 7%. It met our marks on 6 bond lengths in graphene's holes (1.2% off on average; 4 are EXAFS fits of N-doped carbon powders) and on adatoms' sites and magnetism (5 of 6 right, but not Co's site).", "known_errors": "The search can miss a lower path or minimum. A second one, with other random starts and twice the effort, moved 5 of 58 random cases' barriers by over 0.1 eV: one down by 0.4 eV (53%), and four up by 8 to 14%. Another learned potential led DFT to a barrier over 0.1 eV lower in 2 of 27 (by 4 to 5%), and to such a deeper minimum in 1 of 28 (by 7% of its binding). Cells about twice as large moved 10 barriers by 0.05 eV on average (1.5% of their mean, but 45% of the smallest), and their binding energies by up to 7%, though the cases that depend most on the k-mesh weren't among them. In 4 cases VASP, on the same structures, differed by up to 0.02 eV in the barrier (at most 8%) and up to 0.13 eV in the binding energy (29% of that one).", "definitions": "A minimum counts if the guest has pulled none of the sheet's atoms from its place and lies within 3.3 Å of the defect's axis, or else only where no other was found. A landing is the lowest such one that an atom dropped from that side relaxed into, which can lie within the sheet, or at which the proposed paths stopped at over 0.5 Å from the middle on that side, if the way from there has the same top. A barrier is the path's top over that landing, so it leaves out the energy to get away again afterwards. The binding energy is the free atom's and the empty sheet's, less that of the deepest minimum that counts, which needn't lie on the path. A height is over the sheet's middle plane, as that lies about the atom. The solid metal is fcc Pt.", "empty_sheet": {"cell": "C66O2N2", "unstrained_lattice_constant_A": 2.455, "faces_are_alike": true, "widest_straight_channel_radius_to_the_nuclei_A": 1.89, "buckling_A": 0.01, "cell_moment_muB": {"r²SCAN+rVV10": 0.0, "HSE06+rVV10": 0.0, "rev-vdW-DF2": 0.0, "RPBE": 0.0}, "work_function_of_the_upper_face_eV": 4.34, "about": "This is the lowest form that was found from starts near the plain cut. One whose atoms have hopped to other sites could be lower.", "largest_move_as_the_opening_relaxed_A": 0.11}, "free_atom_moment_muB": {"r²SCAN+rVV10": 2.0, "HSE06+rVV10": 2.0, "rev-vdW-DF2": 2.0, "RPBE": 2.0}, "outcome": "A trap lies on the path, out of which the atom has to climb about 1.3 eV in r²SCAN+rVV10, more than the barrier from above. A negative barrier means that those single points put the top's structure under the landing's, so that they show no barrier at that structure. In r²SCAN+rVV10 the opening holds the atom 1.6 eV more tightly than the perfect sheet does, so getting away costs more than passing.", "energies": {"barrier_from_above_eV": {"r²SCAN+rVV10": -0.04, "HSE06+rVV10": -0.02, "rev-vdW-DF2": -0.12, "RPBE": -0.11}, "binding_energy_eV": {"r²SCAN+rVV10": 3.31, "HSE06+rVV10": 3.16, "rev-vdW-DF2": 3.06, "RPBE": 1.6}, "top_over_the_free_atom_eV": {"r²SCAN+rVV10": -2.05, "HSE06+rVV10": -1.69, "rev-vdW-DF2": -2.16, "RPBE": -1.03}, "top_over_the_deepest_minimum_eV": {"r²SCAN+rVV10": 1.26, "HSE06+rVV10": 1.48, "rev-vdW-DF2": 0.9, "RPBE": 0.56}, "deepest_minimum_over_the_solid_metal_eV": {"r²SCAN+rVV10": 2.8}, "top_over_the_solid_metal_eV": {"r²SCAN+rVV10": 4.06}, "deepest_minimum_over_an_adatom_on_the_perfect_sheet_eV": {"r²SCAN+rVV10": -1.56, "HSE06+rVV10": -1.57, "rev-vdW-DF2": -1.2, "RPBE": -0.51}, "top_over_an_adatom_on_the_perfect_sheet_eV": {"r²SCAN+rVV10": -0.3, "HSE06+rVV10": -0.09, "rev-vdW-DF2": -0.3, "RPBE": 0.06}}, "agreement": {"barrier_from_above": "The 4 functionals span 0.10 eV, and agree on the sign.", "binding_energy": "The 4 functionals span 1.71 eV (52% of r²SCAN+rVV10's value), and agree on the sign.", "top_over_the_free_atom": "The 4 functionals span 1.13 eV (55% of r²SCAN+rVV10's value), and agree on the sign."}, "landing_from_above": {"height_A": 1.19, "nearest_neighbours_A": {"N": [2.05, 2.05]}, "guest_hirshfeld_moment_muB": 0.72, "guest_bader_charge_e": 0.41, "largest_move_of_a_sheet_atom_A": 0.36, "cell_moment_muB": {"r²SCAN+rVV10": 1.0, "HSE06+rVV10": 1.0, "rev-vdW-DF2": 0.0, "RPBE": 0.47}, "about_the_moments": "On the finer k-mesh r²SCAN+rVV10 gives the cell 0.32 μB, so these moments, and the splitting of any levels, come partly from the coarser one.", "work_function_of_the_upper_face_eV": 4.14}, "deepest_minimum": {"height_A": 0.0, "nearest_neighbours_A": {"N": [1.95, 1.95], "O": [1.97, 1.97]}, "guest_hirshfeld_moment_muB": 0.0, "guest_bader_charge_e": 0.92, "largest_move_of_a_sheet_atom_A": 0.27, "cell_moment_muB": {"r²SCAN+rVV10": 0.0, "HSE06+rVV10": 0.0, "rev-vdW-DF2": 0.0, "RPBE": 0.0}, "work_function_of_the_upper_face_eV": 3.74}, "top_of_the_path": {"height_A": 1.15, "nearest_neighbours_A": {"N": [2.03, 2.03]}, "guest_hirshfeld_moment_muB": 0.64, "guest_bader_charge_e": 0.4, "largest_move_of_a_sheet_atom_A": 0.38, "cell_moment_muB": {"r²SCAN+rVV10": 0.78, "HSE06+rVV10": 1.0, "rev-vdW-DF2": 0.0, "RPBE": 0.0}, "about_the_moments": "On the finer k-mesh r²SCAN+rVV10 gives the cell 0.25 μB, so these moments, and the splitting of any levels, come partly from the coarser one.", "work_function_of_the_upper_face_eV": 4.24, "energy_of_bending_the_sheet_alone_eV": 1.13}, "path": {"about": "From above to below, in r²SCAN+rVV10, without the finer mesh. Energies count from the landing from above, and the images' include the smearing's entropy.", "steps": [{"minimum_eV": 0.0, "height_A": 1.19, "nearest_neighbours_A": {"N": [2.05, 2.05]}}, {"hop": "climbed", "top_eV": 0.01, "images_height_A": [1.19, 1.15, 0.07, -0.05, -1.19], "images_eV": [0.0, 0.0, -1.26, -1.27, 0.0], "images_cell_moment_muB": [1.0, 0.8, 0.0, 0.0, 1.0], "its_dips_relaxed": [{"minimum_eV": -1.28, "height_A": 0.01, "nearest_neighbours_A": {"N": [1.95, 1.95], "O": [1.97, 1.97]}}]}, {"minimum_eV": 0.0, "height_A": -1.19, "nearest_neighbours_A": {"N": [2.05, 2.05]}}], "crosses_this_far_from_the_axis_A": 0.0}, "structures": {"about": "Cartesian positions in Å, from r²SCAN+rVV10, of the guest and of 24 of the sheet's atoms about its way.", "cell": [[14.728, 0.0, 0.0], [-7.364, 12.755, 0.0], [0.0, 0.0, 14.0]], "empty": ["C -1.78 2.49 0.00", "O -0.57 1.84 0.00", "C -1.82 3.90 0.00", "C 1.82 -3.90 0.00", "O 0.57 -1.84 0.00", "C 1.78 -2.49 0.00", "N 1.84 0.41 0.00", "C 2.99 -0.27 0.00", "C 0.62 2.51 0.00", "C 1.84 1.75 0.00", "C 0.63 3.90 0.00", "C 2.97 -1.73 0.00", "C 4.28 0.38 0.00", "C 3.06 2.50 0.00", "C 4.29 1.79 0.00", "C -4.28 -0.38 0.00", "C -4.29 -1.79 0.00", "C -3.06 -2.50 0.00", "C -2.99 0.27 0.00", "N -1.84 -0.41 0.00", "C -2.97 1.73 0.00", "C -0.63 -3.90 0.00", "C -1.84 -1.75 0.00", "C -0.62 -2.51 0.00"], "landing_from_above": ["Pt 0.00 0.00 1.20", "C -1.79 2.52 -0.09", "O -0.59 1.91 -0.33", "C -1.82 3.92 -0.08", "C 1.82 -3.92 -0.08", "O 0.59 -1.91 -0.33", "C 1.79 -2.52 -0.09", "N 1.81 0.44 0.35", "C 2.97 -0.30 0.18", "C 0.62 2.55 -0.13", "C 1.81 1.80 0.07", "C 0.63 3.94 -0.14", "C 2.96 -1.74 0.07", "C 4.24 0.37 0.12", "C 3.05 2.51 0.02", "C 4.28 1.79 0.09", "C -4.24 -0.37 0.12", "C -4.28 -1.79 0.09", "C -3.05 -2.51 0.02", "C -2.97 0.30 0.18", "N -1.81 -0.44 0.35", "C -2.96 1.74 0.07", "C -0.63 -3.94 -0.14", "C -1.81 -1.80 0.07", "C -0.62 -2.55 -0.13"], "deepest_minimum": ["Pt 0.00 0.00 0.00", "C -1.81 2.51 0.09", "O -0.53 1.88 0.26", "C -1.81 3.90 0.08", "C 1.81 -3.90 -0.09", "O 0.53 -1.88 -0.26", "C 1.81 -2.51 -0.09", "N 1.89 0.49 0.07", "C 3.02 -0.27 0.03", "C 0.70 2.59 0.17", "C 1.89 1.85 0.13", "C 0.64 3.96 0.14", "C 2.98 -1.72 -0.03", "C 4.28 0.38 0.04", "C 3.11 2.54 0.10", "C 4.32 1.80 0.07", "C -4.28 -0.38 -0.04", "C -4.32 -1.80 -0.06", "C -3.11 -2.54 -0.10", "C -3.02 0.27 -0.03", "N -1.89 -0.49 -0.06", "C -2.98 1.72 0.03", "C -0.64 -3.96 -0.14", "C -1.89 -1.85 -0.12", "C -0.70 -2.59 -0.17"], "top_of_the_path": ["Pt 0.00 0.00 1.17", "C -1.79 2.52 -0.09", "O -0.59 1.91 -0.34", "C -1.82 3.92 -0.08", "C 1.82 -3.92 -0.08", "O 0.59 -1.91 -0.34", "C 1.79 -2.52 -0.09", "N 1.82 0.45 0.38", "C 2.97 -0.29 0.19", "C 0.62 2.55 -0.13", "C 1.82 1.80 0.08", "C 0.63 3.94 -0.14", "C 2.96 -1.74 0.07", "C 4.24 0.37 0.11", "C 3.05 2.51 0.02", "C 4.28 1.79 0.08", "C -4.24 -0.37 0.11", "C -4.28 -1.79 0.08", "C -3.05 -2.51 0.02", "C -2.97 0.29 0.19", "N -1.82 -0.45 0.38", "C -2.96 1.74 0.07", "C -0.63 -3.94 -0.14", "C -1.82 -1.80 0.08", "C -0.62 -2.55 -0.13"]}, "run_times": ["relaxation with r²SCAN+rVV10 in our DFT code (2 atoms): 4 s on 8 vCPUs (AMD EPYC).", "starting structures, relaxed by the learned potential PET-MAD-S 1.6 (70 atoms): 54 s on 4 vCPUs (AMD EPYC).", "r²SCAN+rVV10 relaxations in our DFT code, with searches for lower electronic states, 9 runs (70 to 71 atoms): 152 to 586 s each on 16 vCPUs (AMD EPYC, Intel Xeon).", "a search for resting places and paths, by the learned potential PET-MAD-S 1.6 (71 atoms): 123 s on 8 vCPUs (AMD EPYC).", "r²SCAN+rVV10 climbing elastic band in our DFT code, with a search for lower electronic states at its top, 2 runs (71 atoms): 1,083 to 3,148 s each on 16 vCPUs (AMD EPYC).", "single points in our DFT code, with searches for lower electronic states, by r²SCAN+rVV10, rev-vdW-DF2, RPBE, 5 runs (1 to 71 atoms): 229 to 1,804 s each on 16 vCPUs (AMD EPYC, Intel Xeon).", "HSE06+rVV10 single point in our DFT code, started from r²SCAN+rVV10's, with searches for lower electronic states, 3 runs (71 atoms): 563 to 2,129 s each on 16 vCPUs (AMD EPYC, Intel Xeon).", "single points in our DFT code, with searches for lower electronic states, by r²SCAN+rVV10 (70 atoms): 315 s on 16 vCPUs (Intel Xeon).", "HSE06+rVV10 single point in our DFT code, started from r²SCAN+rVV10's, with searches for lower electronic states, 2 runs (1 to 70 atoms): 42 to 45 s each on one H200.", "r²SCAN+rVV10 relaxation of the solid metal in our DFT code (1 atoms): 10 s on 8 vCPUs (AMD EPYC)."]}